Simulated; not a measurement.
{"formula": "SrCa2Ag2", "space_group": "I4/mmm", "property": "relaxed structure and formation energy", "method": {"name": "r²SCAN", "program": "dft", "known_error": "On alloys and other crystals with few anions or none in our tests, it missed measured formation enthalpies by 0.05 eV per atom and volumes by 1.5% on average. Its competing phases and elements may have used any of our builds. Put on one zero, their energies agreed within 0.13 meV per atom in nine of ten, but about one magnetic run in fifty ended in another state."}, "notes": ["A learned potential took the relaxation's first steps, and DFT finished it. No distortion of lower symmetry was looked for, except any that an order of spins or orbitals brings, so the crystal may be unstable against one.", "The hull is built from a list of measured and predicted phases of these elements, in the same method. Most of those were relaxed by a learned potential and then loosely by DFT, which in a few left the potential's cell as it was.", "In our tests the cohesive energies of 22 transition metals missed by 0.4 eV per atom on average, and a compound carries its elements' errors in proportion.", "The states at the Fermi level are averaged over about 0.1 eV.", "The formation energy is relative to fcc Sr (ferromagnetic in r²SCAN, unlike the real metal; the moments lower that metal by about 8 meV per Sr atom), fcc Ca and fcc Ag.", "Our list of phases has no other structure of this formula, so none was compared."], "values": {"formation_energy_eV_per_atom": -0.177, "energy_above_hull_meV_per_atom": 83, "cohesive_energy_eV_per_atom": 2.52, "band_gap_eV": 0.0, "states_at_fermi_level_per_eV_per_atom": 0.62, "unenhanced_sommerfeld_coefficient_mJ_per_K2_per_mol_of_atoms": 1.46, "density_g_per_cm3": 4.0, "volume_Å3_per_atom": 31.83, "magnetic_order": "none", "dimensions_of_bonding": 3, "is_polar": false, "nearest_neighbours_Å": {"Ag–Ag": 2.76, "Ca–Ag": 3.14, "Sr–Ag": 3.71}, "neighbours": {"Sr": "8 Ag at 3.71 Å and 8 Ca at 4.15 Å", "Ca": "4 Ag at 3.14 Å, 4 Ca at 3.44 Å and 4 Sr at 4.15 Å [distorted cuboctahedron]", "Ag": "1 Ag at 2.76 Å, 4 Ca at 3.14 Å and 4 Sr at 3.71 Å"}, "lowest_mixture_of_other_formulas": [{"formula": "Sr2Ca3Ag4", "space_group": "P2_1/c", "share_of_atoms": 0.654, "formation_energy_eV_per_atom": -0.283, "structure_is_from": "Alexandria"}, {"formula": "Ca5Ag3", "space_group": "I4/mcm", "share_of_atoms": 0.291, "formation_energy_eV_per_atom": -0.257, "structure_is_from": "the Materials Project"}, {"formula": "Sr", "share_of_atoms": 0.054}], "energy_above_that_mixture_meV_per_atom": 83}, "structure": {"cell": {"a": 4.868, "c": 13.432}, "sites": [["Sr", "2a", 0, 0, 0], ["Ca", "4d", 0, 0.5, 0.25], ["Ag", "4e", 0, 0, 0.3973]], "relaxed_in": "r²SCAN", "before_relaxation": {"source": "a calculated one from the Alexandria database", "space_group": "I4/mmm", "cell": {"a": 4.877, "c": 13.541}, "sites": [["Sr", "2a", 0, 0, 0], ["Ca", "4d", 0, 0.5, 0.25], ["Ag", "4e", 0, 0, 0.3966]]}}, "notes_on_the_results": {"notes": ["No lower state came from starting with parallel spins."]}, "run_times": {"relaxation_and_ground_state": ["The learned potential PET-MAD, first guess at the structure, which DFT may not use (5 atoms): 16 s on 4 vCPUs (AMD EPYC).", "r²SCAN single point, 5 runs (5 atoms): from 8 s (200 k-points, light settings) to 19 s (200 k-points, spin-polarised, light settings) on 4 vCPUs (Intel Xeon), summing to 72 s.", "r²SCAN relaxation (5 atoms, 243 k-points, 4 steps): 16 s on 4 vCPUs (Intel Xeon).", "r²SCAN single point with band energies (5 atoms, 256 k-points, bands at 153 k-points): 29 s on 4 vCPUs (Intel Xeon).", "Together these used 8.9 vCPU-minutes."]}}